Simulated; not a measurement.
{"material": "amorphous ZnSnO₃", "defect": "Mn in place of Sn", "method": "These results are calculated by density functional theory, in the hybrid HSE06 unless a key names another functional. The film is modelled by 6 periodic cells, with no surface, which were chosen from 8 for a low energy and a wide gap. First the learned potential PET-MAD-S 1.6 quenched them from the melt at about 60 K/ps, with springs to keep hot anions from pairing. r²SCAN then aged each by keeping whichever of over 100 local disturbances lowered it, and r²SCAN+rVV10 relaxed it to zero stress. Plain r²SCAN then relaxed its atoms once more. Each site is a random Sn atom of a cell. The film only relaxes about the defect, and isn't melted or annealed with it, so an impurity that was there during growth may be bonded otherwise. Our plane-wave PAW DFT code relaxed each charge at fixed volume and spin, first in r²SCAN (500 eV) from distorted starts and from the neighbouring charges' structures, and then in HSE06 (450 eV) from the best of those, and at some sites also from the bond that two holes make in the cell with nothing added, at the k-point (¼, ¼, ¼), with Γ too for the band edges. Spin–orbit coupling and zero-point motion are left out. Charged cells have Kumagai and Oba's correction, and vertical levels that of Gake et al., both in our own code, with the film's dielectric constants from perturbation theory in r²SCAN, at Γ in one to three of its cells. A carrier that is trapped away from the defect gets a point charge of its own, even in a neutral cell. Where such a neutral has one pair and no spin, the defect's point charge is shifted by the dipole of the ions' moves. With a distant carrier the correction is rough, and can be off by more than the error stated below.", "known_error": "In our tests, mostly on vacancies, H and main-group guests in oxides and nitrides, a site's thermodynamic level in HSE06 moved by 0.05 eV in VASP at the same structures (root mean square), by 0.2 in a cell four times as large, and by 0.2 with 60% more starts, which moved a mean of six sites by 0.1. Most hardly moved, and a few by 1 eV or more. Those starts moved HSE06's vertical levels by 0.4 eV, and formation energies in both HSE06 and r²SCAN by 0.2, apart from two sites in Si₃N₄. Where we compared them, HSE06's gaps of such cells lay from about 1.5 eV under measured ones (SiO₂ and AlN) to about 1 over (Nb₂O₅), so whether a level near an edge is in a real film's gap isn't settled.", "check_against_measurements": "In HSE06, eleven vertical levels in amorphous oxides were 0.9 eV from measured absorption, photoemission and detrapping energies (root mean square), which misses our bar of 0.6, though an absorption also has the attraction that these leave out. The error in a change was 1.2 eV, against 2.1 for predicting none. HSE06's thermodynamic levels in two silicate glasses failed against redox potentials in melts: under 80% of pairs were in order, and changes were worse than predicting none. A melt compensates each charge and these cells don't, and the errors follow the defect's charge, by about 1 eV for each unit.", "definitions": "A level is the Fermi level at which two relaxed charges are equal in energy, whatever barrier lies between them. A vertical level keeps the atoms of its first charge, and has no attraction between electron and hole. Each method's edges are its own highest filled and lowest empty levels of the same cell with nothing added. They can be tail states, and they and the film's own traps can lie on the miscoordinated atoms that a fast quench leaves. U is the level at which a charge gains an electron less that at which it loses one. It is given only at sites where every carrier is on or beside the defect, and the spin on the Mn changes in both steps with no bond between anions made or broken, so its mean needn't be the difference of the mean levels. A carrier counts as spread if under about half of it lies in a sphere of 15 atoms' volume. So small a cell can't hold a shallow, hydrogen-like state. A state with no unpaired electron is spin-restricted. Each method has its own state of each charge, which is the lowest that it found before any correction, except that one with a spread carrier has to be 0.7 eV lower to count, and one with a carrier trapped elsewhere 0.5 eV. Charges that weren't tried can be lower, as the film itself can trap further carriers. A bond is any contact within 0.45 Å of the covalent radii's sum that no third atom bridges at over 80°. But two cations, or two anions, that have two N or O neighbours in common count as bonded only if they share a filled orbital near the gap. Formation energies have the Fermi level at the method's own valence edge, and exchange atoms with δ-Mn and grey Sn. They leave out what the glass itself gained, where undoing the defect shows a gain. If the Mn held all the change, its formal valence would be the charge plus 4. An atom's spin or share is that in its Voronoi cell. Where a state lists contacts between the film's cations, two that have an N or O neighbour in common appear only if they share a filled orbital near the gap. A real bond can be missing from that list.", "charges_tried": ["+1", "0", "−1", "−2"], "site": "2 of 6", "place_angstrom": [5.7, 10.12, 1.67], "bonds_of_the_Sn_that_was_there_in_r2scan": "O at 1.98, O at 1.98, O at 2.03, O at 2.05, O at 2.10 Å", "the_host_cells_atoms_by_number_of_bonds_in_r2scan": {"O": {"3": 45, "4": 18}, "Sn": {"5": 6, "6": 15}, "Zn": {"3": 1, "4": 16, "5": 4}}, "structure_before_relaxing_made_from_the_r2scan_host": {"lattice_angstrom": [[10.832, 0.157, 0.045], [0.161, 10.828, 0.126], [0.05, 0.124, 10.786]], "positions_angstrom": {"O1": [7.28, -0.57, 0.47], "O2": [10.28, 3.53, 4.04], "O3": [2.62, 6.85, 2.33], "O4": [10.74, 2.54, 8.62], "O5": [5.34, 1.03, 0.39], "O6": [4.28, 2.23, 5.21], "O7": [0.46, 10.65, 7.97], "O8": [9.92, 6.3, 5.51], "O9": [4.39, 8.04, 4.31], "O10": [1.92, 6.47, 4.87], "O11": [2.83, 9.47, 8.55], "O12": [0.17, 2.83, 1.3], "O13": [7.66, 4.17, 1.11], "O14": [9.12, 6.74, 0.62], "O15": [7.57, 5.59, 3.53], "O16": [1.75, 1.35, 4.8], "O17": [0.41, 8.41, 3.28], "O18": [4.75, 5.29, 4.32], "O19": [4.87, 3.87, 10.19], "O20": [6.71, 4.65, 6.32], "O21": [9.94, 0.94, 10.78], "O22": [2.7, 4.18, 1.03], "O23": [7.06, 5.13, 9.09], "O24": [1.08, 6.51, 10.76], "O25": [10.76, 5.83, 2.49], "O26": [5.93, 1.9, 8.03], "O27": [9.7, 0.95, 5.51], "O28": [4.84, 3.27, 2.33], "O29": [9.82, 4.44, -0.44], "O30": [8.26, 7.7, 7.91], "O31": [2.02, 3.95, 3.64], "O32": [3.64, 6.99, 9.78], "O33": [3.99, 10.4, 5.9], "O34": [1.18, 4.23, 6.24], "O35": [2.93, 9.92, 3.08], "O36": [1.48, 7.09, 7.54], "O37": [-1.18, 8.91, 6.09], "O38": [4.21, 9.32, 0.66], "O39": [2.71, 1.56, 2.23], "O40": [9.89, 5.79, 8.17], "O41": [9.67, 9.1, 1.05], "O42": [6.54, 8.41, 2.37], "O43": [10.62, 8.41, 9.11], "O44": [4.95, 7.73, 7.36], "O45": [5.39, 0.21, 3.29], "O46": [6.78, 7.31, 10.35], "O47": [8.55, 10.86, 8.56], "O48": [5.07, 6.04, 1.7], "O49": [1.81, 4.07, 9.32], "O50": [3.94, 4.8, 7.3], "O51": [1.45, 9.39, 5.44], "O52": [8.63, 10.2, 3.62], "O53": [1.51, 9.02, 11.17], "O54": [6.7, 10.35, 6.12], "O55": [0.16, 11.2, 2.95], "O56": [2.75, 1.19, 10.45], "O57": [2.77, 1.43, 7.46], "O58": [6.71, 7.42, 5.26], "O59": [8.24, 1.8, 1.86], "O60": [7.07, 2.43, 4.32], "O61": [7.81, 2.42, 9.65], "O62": [5.51, -0.72, 8.87], "O63": [8.64, 2.92, 6.92], "Sn64": [5.4, 8.87, 5.83], "Sn65": [10.45, 10.08, 4.61], "Sn66": [9.1, 2.76, 0.29], "Sn67": [3.53, 0.73, 3.95], "Sn68": [3.55, 4.93, 2.71], "Sn69": [0.89, 2.21, 3.1], "Sn70": [9.3, 10.88, 1.84], "Sn71": [7.09, 3.52, 8.0], "Sn72": [5.95, 6.79, 3.45], "Sn73": [2.37, 8.17, 3.92], "Sn74": [1.81, 7.9, 9.37], "Sn75": [9.7, 1.3, 7.5], "Sn76": [2.15, 10.49, 6.96], "Sn77": [0.85, 4.44, 0.28], "Sn78": [6.75, 0.69, 9.56], "Sn79": [0.47, 5.12, 4.43], "Sn80": [0.2, 7.51, 1.44], "Sn81": [3.96, 2.6, 11.47], "Sn82": [10.29, 7.51, 7.21], "Sn83": [8.54, 6.44, 9.51], "Zn84": [8.84, 2.72, 4.95], "Zn85": [5.46, 8.07, 9.18], "Zn86": [2.52, 2.88, 5.98], "Zn87": [5.37, 5.97, 6.77], "Zn88": [6.1, 5.05, 0.19], "Zn89": [3.61, 4.97, 9.21], "Zn90": [3.83, 7.4, 0.88], "Zn91": [5.63, 3.63, 4.93], "Zn92": [4.76, 1.12, 6.81], "Zn93": [10.32, 10.14, 9.84], "Zn94": [1.72, 2.03, 9.06], "Zn95": [7.82, 8.21, 0.88], "Zn96": [8.82, 5.42, 2.09], "Zn97": [2.51, 5.79, 6.59], "Zn98": [2.32, 10.43, 1.28], "Zn99": [7.88, -1.35, 7.1], "Zn100": [8.05, 5.95, 5.42], "Zn101": [3.93, 10.55, 9.74], "Zn102": [11.06, 4.34, 8.01], "Zn103": [6.79, 3.03, 2.44], "Zn104": [7.26, 11.3, 4.49], "Mn105": [5.7, 10.12, 1.67]}}, "gap_in_hse06_ev": 2.52, "gap_in_r2scan_ev": 1.28, "levels": [{"charges": "+1/0", "above_valence_edge_in_hse06_ev": 1.55, "below_conduction_edge_in_hse06_ev": 0.96, "above_valence_edge_in_r2scan_ev": 0.07, "notes_on_hse06": ["Here a carrier lies mainly on the film's atoms beyond the defect's first neighbours at charge +1, in a trap that the film has anyway or that the defect made."]}, {"charges": "0/−1", "above_valence_edge_in_hse06_ev": 1.23, "below_conduction_edge_in_hse06_ev": 1.29, "above_valence_edge_in_r2scan_ev": 0.89}, {"charges": "−1/−2", "above_valence_edge_in_hse06_ev": 2.91, "below_conduction_edge_in_hse06_ev": -0.4, "above_valence_edge_in_r2scan_ev": 2.35, "notes_on_hse06": ["Here it lies above the conduction edge, so charge −2 is at best metastable."]}, {"charges": "+1/−1", "above_valence_edge_in_hse06_ev": 1.39, "below_conduction_edge_in_hse06_ev": 1.12, "above_valence_edge_in_r2scan_ev": 0.48, "notes_on_hse06": ["Here a carrier lies mainly on the film's atoms beyond the defect's first neighbours at charge +1, in a trap that the film has anyway or that the defect made."]}], "vertical_levels": [{"from_charge": "0", "to_charge": "−1", "above_valence_edge_in_hse06_ev": 2.58, "below_conduction_edge_in_hse06_ev": -0.07, "notes_on_hse06": ["Here it lies within the conduction band."]}, {"from_charge": "−1", "to_charge": "0", "above_valence_edge_in_hse06_ev": 0.13, "below_conduction_edge_in_hse06_ev": 2.39}, {"from_charge": "−2", "to_charge": "−1", "above_valence_edge_in_hse06_ev": 1.52, "below_conduction_edge_in_hse06_ev": 1.0}], "u_by_charge_in_hse06_ev": {"−1": 1.68}, "states_in_hse06": [{"charge": "+1", "unpaired_electrons": 4, "carriers": "some trapped elsewhere in the film", "lowest_of_the_charges_tried_at_fermi_levels": "below 1.39 eV", "formation_energy_in_r2scan_ev": 0.02, "correction_included_in_hse06_ev": 0.08, "bonds_of_the_added_Mn": "O at 1.88, O at 1.92, O at 1.95, O at 1.97, O at 2.08 Å", "new_bonds_between_anions": ["O13–O15 at 1.48 Å"], "atoms_with_most_spin": [{"atom": "Mn105", "spin": 3.73}], "trapped_pairs": [{"what": "two holes, in a new bond", "mainly_on": [{"atom": "O13", "from_the_added_atom_angstrom": 5.6, "bonds": "O at 1.48, Zn at 2.00, Zn at 2.05, Zn at 2.14 Å"}, {"atom": "O15", "from_the_added_atom_angstrom": 5.0, "bonds": "O at 1.48, Sn at 2.08, Zn at 2.10 Å"}]}], "other_minima": [{"uncorrected_energy_over_this_in_hse06_ev": 0.64, "unpaired_electrons": 4}, {"uncorrected_energy_over_this_in_hse06_ev": 1.2, "unpaired_electrons": 2, "carriers": "on or beside the defect"}], "unpaired_electrons_tried_in_either_method": [0, 2, 4], "starts": {"HSE06": 3, "r²SCAN": 16}, "largest_force_ev_per_angstrom": 0.042, "relaxed_positions_of_atoms_that_moved_over_0.15_angstrom": {"O3": [2.34, 7.25, 2.23], "O4": [10.59, 2.61, 8.9], "O7": [0.6, 10.88, 8.13], "O12": [0.44, 2.72, 1.2], "O13": [7.2, 4.75, 1.75], "O14": [8.96, 6.88, 0.4], "O15": [7.41, 5.66, 2.9], "O17": [0.31, 8.43, 3.46], "O21": [10.13, 0.74, 10.86], "O23": [7.16, 4.99, 9.3], "O27": [9.8, 0.95, 5.64], "O29": [9.74, 4.47, 0.0], "O30": [8.15, 7.55, 7.66], "O35": [2.82, 9.97, 3.17], "O41": [9.71, 9.04, 1.26], "O42": [6.32, 8.51, 2.23], "O43": [10.62, 8.44, 8.96], "O44": [5.01, 7.61, 7.23], "O46": [6.59, 7.31, 10.25], "O48": [4.77, 6.12, 1.79], "O50": [3.8, 4.68, 7.26], "O53": [1.45, 9.15, 11.01], "O58": [6.76, 7.46, 5.03], "O59": [8.41, 1.99, 1.63], "Sn66": [9.54, 2.52, 0.01], "Sn68": [3.67, 4.71, 2.81], "Sn72": [5.82, 6.93, 3.34], "Sn77": [0.91, 4.54, 0.41], "Sn80": [0.4, 7.65, 1.56], "Sn83": [8.38, 6.54, 9.41], "Zn85": [5.28, 8.11, 9.09], "Zn87": [5.14, 5.82, 6.55], "Zn88": [5.89, 5.31, 0.16], "Zn90": [3.71, 7.55, 0.88], "Zn91": [5.79, 3.55, 4.97], "Zn93": [10.58, 10.03, 9.96], "Zn96": [9.08, 5.42, 1.66], "Zn100": [7.96, 6.26, 5.98], "Zn103": [6.85, 2.83, 2.37]}}, {"charge": "0", "unpaired_electrons": 3, "carriers": "on or beside the defect", "formation_energy_in_r2scan_ev": 0.09, "bonds_of_the_added_Mn": "O at 1.79, O at 1.85, O at 1.86, O at 1.88, O at 1.94 Å", "atoms_with_most_spin": [{"atom": "Mn105", "spin": 2.91}], "other_minima": [{"uncorrected_energy_over_this_in_hse06_ev": -0.06, "unpaired_electrons": 3, "carriers": "some trapped elsewhere in the film"}, {"uncorrected_energy_over_this_in_hse06_ev": 1.5, "unpaired_electrons": 3, "carriers": "some away from the defect"}], "unpaired_electrons_tried_in_either_method": [1, 3], "starts": {"HSE06": 3, "r²SCAN": 10}, "largest_force_ev_per_angstrom": 0.03, "relaxed_positions_of_atoms_that_moved_over_0.15_angstrom": {"O1": [7.11, -0.69, 0.33], "O15": [7.57, 5.75, 3.46], "O38": [4.38, 9.44, 0.78], "O42": [6.44, 8.57, 2.33], "O45": [5.3, 0.12, 3.12], "Zn104": [7.16, 11.22, 4.35]}}, {"charge": "−1", "unpaired_electrons": 4, "carriers": "on or beside the defect", "lowest_of_the_charges_tried_at_fermi_levels": "above 1.39 eV", "formation_energy_in_r2scan_ev": 0.97, "correction_included_in_hse06_ev": 0.22, "bonds_of_the_added_Mn": "O at 1.90, O at 1.94, O at 1.96, O at 1.96, O at 2.04 Å", "atoms_with_most_spin": [{"atom": "Mn105", "spin": 3.73}], "unpaired_electrons_tried_in_either_method": [0, 2, 4], "starts": {"HSE06": 1, "r²SCAN": 13}, "largest_force_ev_per_angstrom": 0.027, "relaxed_positions_of_atoms_that_moved_over_0.15_angstrom": {"O42": [6.38, 8.51, 2.3]}}, {"charge": "−2", "unpaired_electrons": 5, "carriers": "on or beside the defect", "formation_energy_in_r2scan_ev": 3.32, "correction_included_in_hse06_ev": 0.69, "bonds_of_the_added_Mn": "O at 2.01, O at 2.04, O at 2.10, O at 2.17, O at 2.23 Å", "atoms_with_most_spin": [{"atom": "Mn105", "spin": 4.6}], "other_minima": [{"uncorrected_energy_over_this_in_hse06_ev": 0.72, "unpaired_electrons": 3, "carriers": "some away from the defect"}], "unpaired_electrons_tried_in_either_method": [1, 3, 5], "starts": {"HSE06": 2, "r²SCAN": 12}, "largest_force_ev_per_angstrom": 0.028, "relaxed_positions_of_atoms_that_moved_over_0.15_angstrom": {"Zn98": [2.46, 10.32, 1.27]}}]}